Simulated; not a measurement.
{"formula": "PrCr2Al20", "space_group": "Fd-3m", "property": "electric field gradients and quadrupole couplings", "method": {"name": "r²SCAN", "program": "our DFT code", "known_error": "In our tests on 74 crystals, none a known magnet or with a U, 83 quadrupole couplings lay typically 10% from the measured ones, but small ones can be far off, and in four salts with nearly degenerate d orbitals Fe's Mössbauer splittings were mostly 1.6 to 3 times too large."}, "notes": ["The gradients are for atoms at rest. Vzz is the tensor's principal value of largest size. A coupling is the size of eQVzz/h, for the isotope's tabulated quadrupole moment Q (Stone, IAEA, INDC(NDS)-0833, 2021). A site's number counts its element's sites in the structure's order.", "The gradients are those of the magnetic state, whose order, uneven filling of the orbitals or slight distortion can give a site a gradient or an asymmetry that the structure's symmetry forbids. Where it makes a site's atoms differ, the largest is given. An NQR line leaves out the hyperfine field of that order, which would split it.", "In our tests on five metals of lanthanides with 4f in the core, each relaxed in both codes, our DFT code's and VASP's gradients at atoms other than the lanthanide and Pt differed by up to a quarter, and small ones and their asymmetries by more.", "Any hyperfine field from the 4f moments of Pr is left out.", "The remaining notes are on the crystal's structure and ground state.", "Pr is calculated as trivalent, with its 4f electrons held in the core, so their moment and levels are left out. Its PAW file is pslibrary's, regenerated with an added f projector that was set by agreement with VASP.", "r²SCAN puts the magnetic metals Cr, Fe and Co too low in energy beside many of their compounds, so one that has been made can seem unstable, most of all where that element is among its competing phases.", "r²SCAN can give a metal moments that are too large, or that the real one lacks, and can choose the wrong order."], "caution": "Some of these results are doubtful; see the notes after them.", "structure": {"origin_choice": 2, "cell": {"a": 14.418}, "sites": [["Pr", "8a", 0.125, 0.125, 0.125], ["Cr", "16d", 0.5, 0.5, 0.5], ["Al", "16c", 0, 0, 0], ["Al", "48f", 0.489, 0.125, 0.125], ["Al", "96g", 0.0579, 0.0579, 0.3276]], "relaxed_in": "r²SCAN", "starting_structure": "a measured one from the Crystallography Open Database"}, "values": {"sites": {"Pr": {"Vzz_1e21_V_per_m2": 0.0}, "Cr": {"Vzz_1e21_V_per_m2": -1.68, "asymmetry": 0.0, "isotope": "53Cr", "quadrupole_coupling_size_MHz": 6.1, "highest_NQR_line_MHz": 3.05}, "Al1": {"Vzz_1e21_V_per_m2": -1.31, "asymmetry": 0.0, "Vzz_axis": "along ⟨111⟩ (towards a neighbouring Pr)", "isotope": "27Al", "quadrupole_coupling_size_MHz": 4.64, "highest_NQR_line_MHz": 1.39}, "Al2": {"Vzz_1e21_V_per_m2": -2.92, "asymmetry": 0.18, "Vzz_axis": "along ⟨110⟩ (towards a neighbouring Cr)", "isotope": "27Al", "quadrupole_coupling_size_MHz": 10.3, "highest_NQR_line_MHz": 3.08}, "Al3": {"Vzz_1e21_V_per_m2": 1.33, "asymmetry": 0.44, "Vzz_axis": "along ⟨110⟩", "isotope": "27Al", "quadrupole_coupling_size_MHz": 4.72, "highest_NQR_line_MHz": 1.37}}}, "ground_state": {"method": "r²SCAN", "program": "our DFT code", "energy_above_hull_meV_per_atom": 13, "magnetic_order_without_4f_moments": "ferromagnetic"}, "notes_on_the_results": {"notes": ["By Löwdin's projections, Al1's p orbital along the axis of Vzz holds 0.67 electrons, and the two across it 0.60 each on average; Al2's p orbital along the axis of Vzz holds 0.81 electrons, and the two across it 0.68 each on average; Al3's p orbital along the axis of Vzz holds 0.68 electrons, and the two across it 0.73 each on average. These counts move charge from anions to cations, so they compare only between sites with like neighbours, and to about 0.03 electron. In our tests an imbalance of under 0.2 electron followed the gradient poorly.", "At Cr, a coarser mesh of k-points may change the gradient by up to a quarter, or by 0.04 × 10²¹ V/m² where it is small."]}, "run_times": {"this_property": ["Our DFT code, r²SCAN single point with electric field gradients, 2 runs (46 atoms, spin-polarised): 28 s (4×4×4 k-mesh) and 41 s (5×5×5 k-mesh) on 16 vCPUs (AMD EPYC).", "Our DFT code, r²SCAN single point (46 atoms, 5×5×5 k-mesh, spin-polarised): 52 s on 16 vCPUs (AMD EPYC).", "Together these used 32 vCPU-minutes."]}}